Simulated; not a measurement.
{"film": "amorphous In–Zn oxide (In:Zn = 1:2)", "defect": "an added H₂ molecule", "method": "Plane-wave PAW DFT in our DFT code, at the one k-point (¼, ¼, ¼) and at the film's own fixed lattice. r²SCAN found the structures, with the middle of a smooth cutoff at 330 eV in the searches and then at 540 eV. HSE06, DD-PBE0 and HISS are single points at those structures, at 510 eV. DD-PBE0 has 1/ε∞ = 0.249 of exact exchange, by the film's calculated ε∞, and HISS is a double range-separated hybrid. An even number of electrons was relaxed without spin, and then tested for a lower magnetic state in r²SCAN, but in the hybrids only at saddles with a narrow gap. \"HSE06, relaxed\" is no single point, but has each structure converged again in HSE06. At each charge DFT relaxed starting structures about the site, and for a full shell that stayed there a learned potential proposed more. The lowest form at the site was taken, which needn't be the lowest in the cell. Where hops were searched, it then settled, step by step, into any lower minimum that it reaches with its electrons kept, either over less than 0.2 eV or, if that minimum is no hop away, by a way no higher than its lowest hop. Values are for the settled form unless they say otherwise. Only intact H₂ was searched, and a split pair may lie lower. Its turning is treated as a harmonic vibration, which is crude in a wide void. A formation energy has the Fermi level at the conduction edge, counts O from ½O₂ and H from ½H₂ at rest, and has Kumagai and Oba's correction for a charge's images. A level (q/q′) is the Fermi level at which those charges tie. Levels are counted from the same method's conduction edge in the perfect cell, with its atoms at rest, so a negative one is in the gap and a positive one in the band. A hop moves an O or H by over 1.5 Å to another site, or changes what an H is bonded to. It keeps any trapped electrons at every minimum and saddle on its way, and in r²SCAN has a barrier back of at least 0.15 eV. Its barrier is r²SCAN's highest saddle over the start, with no zero-point energy or correction for images. Where it has several, those within 0.1 eV of that one were tested too, and some lower ones, as where its prefactor is large. Its rate adds the waiting time over any of them that lengthens the wait by a quarter or more in some method. An untested one may still be the slowest. A rate is along that one way, and counts no time in any minimum but the start. A hop's end may fall further. A single hop may be undone, so these aren't the activation energies of diffusion. Rates are from harmonic transition-state theory with quantum modes and no thermal expansion, times Skodje and Truhlar's tunnelling factor for a parabolic barrier. A prefactor is one saddle's rate divided by exp(−barrier/kT), so it includes the zero-point energy, which the barrier leaves out. Every method's rate has r²SCAN's prefactor, in which any other mode within 15 cm⁻¹ of zero counts as 15. A site that has no such form, as one that traps nothing, has no value. A hop is a site's lowest of its sort in r²SCAN, even where the defect would sooner ionise. A site has no value where none of that sort was converged, and may have none where its search suggests a lower one, so those that have one needn't be typical. Nor has it one in a method in which the hop is shallow, with a filled level at its start or a counted saddle over the conduction edge or within 0.3 eV of it. Two sites of a cell that give the same values, as where they lead to one form, count once. Each quantity is over the sites that have it in all the methods shown, and a method that lacks over a fifth of its sites isn't shown. Sites are grouped by the metals about the vacant site, the hydroxyl's O or the hydride, and for a level about the O that was taken out.", "film's_making": "The film is modelled by 7 cubic, periodic and stoichiometric cells of 156 atoms, with no surface and no hydrogen of their own. A learned potential cooled each from a melt, at 10 K/ps from 1,900 to 700 K, at no pressure. 1 more of this film's cells was dropped for beginning to crystallise. r²SCAN relaxed the cells to zero pressure, though a cube keeps a shear stress of about 1 GPa, and aged them: it put a vacancy (neutral, and +2) or a proton at each O, or a hydride beside each metal atom, relaxed, undid that and relaxed again, and kept any form that was over 0.04 eV lower with no O–O or metal–metal bond. A wider search can still find lower ones. A sputtered or ALD film isn't made so, and its structure may differ.", "known_errors": {"levels": "At 34 sites r²SCAN's search was repeated with twice the effort and another seed. Of their 60 forms, 49 kept their energy within 0.05 eV. Seven came out lower, by up to 0.4 eV (about 30% of r²SCAN's gap), and four higher, by up to 0.75. Forms in five compositions were relaxed again in cells eight times as large, in r²SCAN at the lower cutoff and with no new search. Some bare vacancies then gave their electrons to the band, and fell by 0.4 to 1.5 eV (30% of r²SCAN's gap or more), so the small cell can hold forms that a film wouldn't. They were all three neutral ones whose filled level lay within 0.3 eV of the conduction edge, three of 13 from there to 0.7, and seven of nine at +1 within 0.6, but none of 13 deeper forms. With electrons kept at the defect, 39 levels moved by 0.05 eV (root mean square; 4% of that gap), and 81 formation energies by 0.06, but 20 others, in which more than five atoms move over 0.5 Å, by 0.18 (15%). At the same structures, 16 r²SCAN levels differed in VASP by 0.04 eV, and 40 formation energies by 0.07 (root mean squares; 3 and 5% of the gap). From each method's conduction edge, 29 levels lay on average 0.57 eV higher in r²SCAN than in the RPA with G₀W₀'s edge, and 0.40 higher in HSE06 (19 and 14% of G₀W₀'s gap). DD-PBE0's and HISS's differed from the RPA's by 2 and 5% of it (root mean squares), though their gaps are 17% wider.", "hops": "At 34 sites r²SCAN's search was repeated with twice the effort and another seed. Of their 50 lowest barriers, 37 stayed within 0.05 eV. The rest moved by a median of 24%, and three several-fold, mostly as the defect began in another form. At the full cutoff and with opposite finite differences, 12 hops' r²SCAN prefactors moved by 0.08 of a decade (root mean square; 20%), but the harmonic approximation itself wasn't tested. Converged again in cells eight times as large, in r²SCAN at the lower cutoff, 61 barriers moved by 0.10 eV (root mean square; 12% of their mean), and most where the defect rearranges the film widely. Nine more had saddles whose filled level lay over r²SCAN's conduction edge or within 0.3 eV of it, and at least four of those ionised. Even with their electrons kept at the defect, the nine fell by 25% on average (17% in HSE06 at those structures), and two by over 75%. At the same structures, 31 r²SCAN barriers differed in VASP by 0.05 eV (root mean square; 6%). Against the RPA at the same structures, 36 barriers of defects with H were on average 12% lower in r²SCAN, and 7 to 8% in HSE06 and DD-PBE0, while HISS's scattered by 12%. For 24 of bare vacancies, the root mean square difference was 5% in HSE06 and DD-PBE0, 10% in r²SCAN and 14% in HISS."}, "lab_check": {"levels": "We found no measured energy of H₂ in such a film, so that is unchecked. In crystalline ZnO, r²SCAN's harmonic H–H stretch was 1.4% under the one that measured lines imply.", "hops": "We found no measured barrier or rate that is known to be this defect's, so these values are unchecked. Models of films' anneals and transistors' drift that were built on like calculations have missed their tests against measurements."}, "density_g/cm³": 6.17, "sites": "7 in 7 cells, each chosen beside its cell's widest void", "mean_gap_eV": {"r²SCAN": 0.94, "HSE06": 2.04, "DD-PBE0": 2.72, "HISS": 2.94, "HSE06, relaxed": 2.11}, "the formation energy at charge 0, where H₂ stays whole, in eV": {"sites": 6, "mean": {"r²SCAN": 0.26, "HSE06": 0.38, "DD-PBE0": 0.37, "HISS": 0.31, "HSE06, relaxed": 0.38}, "standard_deviation": {"r²SCAN": 0.14, "HSE06": 0.15, "DD-PBE0": 0.14, "HISS": 0.15, "HSE06, relaxed": 0.15}, "least": {"r²SCAN": 0.05, "HSE06": 0.16, "DD-PBE0": 0.15, "HISS": 0.1, "HSE06, relaxed": 0.17}, "most": {"r²SCAN": 0.46, "HSE06": 0.59, "DD-PBE0": 0.58, "HISS": 0.56, "HSE06, relaxed": 0.6}}, "the barrier of the lowest hop found at charge 0 (from H₂ to one H on metal and a hydroxyl), in eV": {"sites": 6, "mean": {"r²SCAN": 0.38, "HSE06": 0.4, "DD-PBE0": 0.4, "HISS": 0.47, "HSE06, relaxed": 0.4}, "standard_deviation": {"r²SCAN": 0.1, "HSE06": 0.09, "DD-PBE0": 0.09, "HISS": 0.08, "HSE06, relaxed": 0.08}, "least": {"r²SCAN": 0.27, "HSE06": 0.3, "DD-PBE0": 0.31, "HISS": 0.41, "HSE06, relaxed": 0.3}, "most": {"r²SCAN": 0.5, "HSE06": 0.52, "DD-PBE0": 0.53, "HISS": 0.61, "HSE06, relaxed": 0.51}}, "log10 of the rate per second of the lowest hop found at charge 0 (from H₂ to one H on metal and a hydroxyl), at 100 °C": {"sites": 6, "mean": {"r²SCAN": 7.5, "HSE06": 7.2, "DD-PBE0": 7.2, "HISS": 6.3, "HSE06, relaxed": 7.2}, "standard_deviation": {"r²SCAN": 1.1, "HSE06": 1.0, "DD-PBE0": 1.0, "HISS": 0.9, "HSE06, relaxed": 1.0}}, "log10 of the rate per second of the lowest hop found at charge 0 (from H₂ to one H on metal and a hydroxyl), at 250 °C": {"sites": 6, "mean": {"r²SCAN": 8.8, "HSE06": 8.6, "DD-PBE0": 8.5, "HISS": 7.9, "HSE06, relaxed": 8.5}, "standard_deviation": {"r²SCAN": 0.7, "HSE06": 0.7, "DD-PBE0": 0.7, "HISS": 0.7, "HSE06, relaxed": 0.7}}, "log10 of the rate per second of the lowest hop found at charge 0 (from H₂ to one H on metal and a hydroxyl), at 400 °C": {"sites": 6, "mean": {"r²SCAN": 9.4, "HSE06": 9.3, "DD-PBE0": 9.3, "HISS": 8.8, "HSE06, relaxed": 9.3}, "standard_deviation": {"r²SCAN": 0.6, "HSE06": 0.6, "DD-PBE0": 0.6, "HISS": 0.6, "HSE06, relaxed": 0.6}}, "the barrier of the lowest hop found at charge 0 (H₂ moves to another place), in eV": {"sites": 5, "mean": {"r²SCAN": 1.11, "HSE06": 1.12, "DD-PBE0": 1.12, "HISS": 1.15, "HSE06, relaxed": 1.12}, "standard_deviation": {"r²SCAN": 0.25, "HSE06": 0.25, "DD-PBE0": 0.25, "HISS": 0.22, "HSE06, relaxed": 0.25}, "least": {"r²SCAN": 0.83, "HSE06": 0.85, "DD-PBE0": 0.85, "HISS": 0.91, "HSE06, relaxed": 0.85}, "most": {"r²SCAN": 1.41, "HSE06": 1.41, "DD-PBE0": 1.41, "HISS": 1.45, "HSE06, relaxed": 1.4}}, "log10 of the rate per second of the lowest hop found at charge 0 (H₂ moves to another place), at 100 °C": {"sites": 5, "mean": {"r²SCAN": -2.8, "HSE06": -2.9, "DD-PBE0": -2.9, "HISS": -3.4, "HSE06, relaxed": -3.0}, "standard_deviation": {"r²SCAN": 3.3, "HSE06": 3.3, "DD-PBE0": 3.2, "HISS": 2.7, "HSE06, relaxed": 3.3}}, "log10 of the rate per second of the lowest hop found at charge 0 (H₂ moves to another place), at 250 °C": {"sites": 5, "mean": {"r²SCAN": 1.6, "HSE06": 1.5, "DD-PBE0": 1.5, "HISS": 1.1, "HSE06, relaxed": 1.4}, "standard_deviation": {"r²SCAN": 2.4, "HSE06": 2.3, "DD-PBE0": 2.3, "HISS": 1.9, "HSE06, relaxed": 2.4}}, "log10 of the rate per second of the lowest hop found at charge 0 (H₂ moves to another place), at 400 °C": {"sites": 5, "mean": {"r²SCAN": 4.0, "HSE06": 3.9, "DD-PBE0": 3.9, "HISS": 3.6, "HSE06, relaxed": 3.9}, "standard_deviation": {"r²SCAN": 1.9, "HSE06": 1.8, "DD-PBE0": 1.8, "HISS": 1.5, "HSE06, relaxed": 1.9}}}